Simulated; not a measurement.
{"formula": "C10H4N2S4", "space_group": "P2_1/c", "property": "Bader charges", "method": {"name": "r²SCAN+rVV10, with Bader's analysis of the density", "program": "our DFT code", "known_error": "In our tests on over 100 crystals, our DFT code's and VASP's mean charges of an element differed by 0.01 e in the median, and by about 0.3 e at most, in perchlorates, where our DFT code's match a calculation with all the electrons."}, "notes": ["Sites are numbered by element in the order of the structure's list, and are given only where an element's atoms differ by 0.05 e or more.", "A Bader charge is not an oxidation state: in a salt it's usually smaller, and in an alloy it also counts how the atoms share the space.", "Our own script averages the atoms' charges, and gives any maximum of the density on a bond between two like atoms of a non-metal or metalloid to those atoms.", "The remaining notes are on the crystal's structure and ground state.", "In a crystal of molecules, the gap in r²SCAN+rVV10 was typically 35 to 45% narrower than by G₀W₀ in our tests."], "structure": {"cell": {"a": 3.842, "b": 16.675, "c": 9.162, "beta": 113.4}, "sites": [["C", "4e", 0.0949, 0.0255, 0.0674], ["C", "4e", 0.1562, 0.013, 0.2247], ["C", "4e", 0.3331, 0.0782, 0.3242], ["C", "4e", 0.3909, 0.2006, 0.7214], ["C", "4e", 0.4077, 0.1402, 0.2421], ["H", "4e", 0.066, 0.5408, 0.7663], ["H", "4e", 0.3992, 0.0809, 0.4504], ["N", "4e", 0.2157, 0.1463, 0.65], ["S", "4e", 0.2685, 0.1182, 0.0429], ["S", "4e", 0.3287, 0.7255, 0.1685]], "relaxed_in": "r²SCAN+rVV10", "starting_structure": "a measured one from the Crystallography Open Database"}, "values": {"mean_charges_e": {"C": 0.02, "H": 0.12, "N": -1.25, "S": 0.44}, "charges_of_unlike_sites_e": {"C1": -0.19, "C2": 0.01, "C3": 0.03, "C4": 0.65, "C5": -0.38, "S1": 0.29, "S2": 0.6}, "mean_basin_volumes_Å3": {"C": 10.8, "H": 5.9, "N": 21.3, "S": 23.0}}, "ground_state": {"method": "r²SCAN+rVV10", "program": "our DFT code", "energy_above_hull_meV_per_atom": 367, "magnetic_order": "none"}, "notes_on_the_results": {"notes": ["The remaining notes are on the crystal's structure and ground state.", "Its volume ends 5% smaller than in the measured structure from which it began. The calculation leaves out thermal and zero-point expansion."]}, "run_times": {"this_property": ["Our DFT code, r²SCAN+rVV10 single point with Bader charges (40 atoms, 80 k-points): 27 s on 16 vCPUs (AMD EPYC)."]}}